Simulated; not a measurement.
{"formula": "In9SnTe6", "space_group": "I4/m", "property": "plasma frequency and Fermi velocity", "method": {"name": "r²SCAN+rVV10", "program": "The DFT code and BoltzTraP2 26.3.1", "known_error": "In our tests on 28 metals, its plasma frequencies missed the measured ones by 13% in the median and were mostly too high, most of all in the magnets Fe and FeSn, at 1.7 and 2.6 times the measured."}, "notes": ["BoltzTraP2 interpolated the bands from 456 irreducible k-points. The sums over the Fermi surface are at 300 K, without spin–orbit coupling. The plasma frequency is Drude's, unscreened. All electrons are taken to have one mean free path λ, which isn't calculated. Correlations that make electrons heavier are left out."], "values": {"plasma_frequency_eV": 2.33, "rms_fermi_velocity_1e5_m_per_s": 4.79, "resistivity_times_mean_free_path_1e-16_ohm_m2": 46.7, "lowest_plasma_frequency_eV": 1.73, "highest_plasma_frequency_eV": 3.2, "resistivity_times_mean_free_path_along_best_axis_1e-16_ohm_m2": 24.4, "resistivity_times_mean_free_path_along_worst_axis_1e-16_ohm_m2": 85.8}, "structure": {"cell": {"a": 8.759, "c": 12.499}, "sites": [["In", "2a", 0, 0, 0], ["In", "16i", 0.1199, 0.3292, 0.333], ["Sn", "2b", 0, 0, 0.5], ["Te", "4e", 0, 0, 0.2529], ["Te", "8h", 0.1693, 0.3411, 0]], "relaxed_in": "r²SCAN+rVV10", "starting_structure": "a calculated one, made by putting other elements into a structure from the Materials Project or the Crystallography Open Database and relaxing it with the learned potential PET-OMat"}, "ground_state": {"method": "r²SCAN+rVV10", "program": "dft", "energy_above_hull_meV_per_atom": 91, "magnetic_order": "none"}, "notes_on_the_results": {"notes": ["The plasma frequency is 1.73 eV in the ab plane and 3.20 along c, with a root mean square of 2.33. On their own k-mesh, these sums have 0.27 states per eV and atom at the Fermi level.", "The resistivity times λ is 85.8 × 10⁻¹⁶ Ω m² in the ab plane and 24.4 along c, with a harmonic mean of 46.7."]}, "run_times": {"this_property": ["r²SCAN+rVV10 single point with band energies, 7 runs (16 atoms, 5×5×5 k-mesh): from 9 s (bands at 34 k-points) to 49 s (bands at 320 k-points) on 16 vCPUs (AMD EPYC), summing to 3.6 min.", "BoltzTraP2, band interpolation and Boltzmann transport, 4 runs (16 atoms): from 3 s (4 bands, 34 irreducible k-points) to 3 s (5 bands, 456 irreducible k-points) on 4 vCPUs, summing to 12 s.", "Together these used 59 vCPU-minutes."]}}